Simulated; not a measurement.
{"material": "amorphous Si₁₃Te₈₇", "family": "infrared chalcogenide glasses", "design": {"base": "Te", "second": "Si", "second_percent": 13, "third": null, "third_percent": 0, "fourth": null, "fourth_percent": 0}, "nominal_atomic_percent": {"Si": 13.0, "Te": 87.0}, "method": "One cell of this glass, which learned potentials quenched from the melt and DFT then relaxed. One cell's values scatter about the glass's. The melts were cooled under a load, which was chosen to bring six trial glasses near their measured densities. So fast a quench leaves more disorder than a real glass has, and the composition may really crystallise or unmix. VASP then calculated the cells in r²SCAN+rVV10 at one k-point, without spin. A cell counts as relaxed if no force is over 0.15 eV/Å. A learned potential proposes how the ions follow a strain or a field, and directions in which it slides are pinned. That can leave one cell's modulus a fifth too high. The moduli are Voigt's averages, an upper bound. Neighbours are counted within 0.4 Å of the sum of their covalent radii but not across four-membered rings, and their means are over the atoms. The mean bond length averages each kind of bond's median. The formation energy is from the elements' crystals and molecules, whose runs had their own cutoff and k-meshes, with no correction. The electrons' responses are plain r²SCAN's. The spectrum is of independent electrons on a finer mesh, with the empty bands raised by HSE06's shift. Tauc's line is fitted where α is 100,000 to 400,000 per cm. The index is at 1550 nm, from that spectrum alone. The index leaves out the defects' absorption, below the Tauc gap or under 0.25 eV in r²SCAN. A nearly gapless cell's index can be a fifth from the others'.", "check_against_measurements": {"summary": "Against measurements on chalcogenide films and glasses, this method's mean error, and its root-mean-square error in a change, were: density 3% low and 4% (32 cases, and 1 with no value); Young's modulus 14% low and 20% (32 cases); index 7% high and 11% (18 cases); dielectric constant κ 4% high and 24% (8 cases, and 2 with no value); Tauc gap 22% low and 29% (27 cases). Over amorphous materials of all sorts, they were 1% high and 2% for 50 bond lengths, and 1% high and 13% for 53 coordination numbers. Between like materials the Tauc gap did no better than predicting no change. There were too few cases to judge dielectric constant κ. No formation energy or thermal conductivity was compared.", "properties": {"density": {"bar": "met", "least_change_taken_as_resolved": "10%"}, "Young's modulus": {"bar": "missed, with an error in a change of 20%, against a bar of 13% and 44% for predicting no change", "least_change_taken_as_resolved": "22%"}, "refractive index": {"bar": "missed, with an error in a change of 11%, against a bar of 3.5% and 22% for predicting no change", "least_change_taken_as_resolved": "13%"}, "mean bond length": {"bar": "missed, with an error in a change of 2.7% among films, against a bar of 2% and 22% for predicting no change", "least_change_taken_as_resolved": "4%"}, "mean coordination number": {"bar": "missed, with an error in a change of 13% (15% among films), against a bar of 10% and 69% for predicting no change", "least_change_taken_as_resolved": "17%"}}, "failed": {"Tauc gap, between like materials": "an error in a change of 29%, against a bar of 9% and 24% for predicting no change"}}, "atoms_in_the_cell": {"Si": 13, "Te": 87}, "density_g_per_cm3": 5.283, "youngs_modulus_gpa": 21.879, "mean_coordination": 2.48, "mean_bond_length_angstrom": 2.722, "formation_energy_ev_per_atom": 0.084, "bulk_modulus_gpa": 16.053, "shear_modulus_gpa": 8.595, "failures": [], "structure_from_the_learned_potential": {"cubic_cell_side_angstrom": 15.162, "positions_angstrom": {"Si": [[3.504, 6.459, 7.317], [12.722, 9.359, 8.541], [15.1, 1.477, 9.102], [5.369, 11.37, 9.537], [1.433, 4.824, 9.975], [0.404, 6.151, 13.277], [14.081, 7.83, 1.127], [8.282, 3.487, 14.046], [8.884, 6.225, 11.603], [12.308, 10.952, 2.04], [11.513, 14.769, 8.056], [12.943, 7.806, 3.155], [9.549, 6.884, 8.173]], "Te": [[9.806, 7.32, 13.639], [14.787, 2.028, 3.664], [10.594, 4.606, 14.11], [4.35, 10.366, 13.031], [4.988, 5.255, 9.019], [1.77, 1.239, 5.393], [12.077, 6.92, 8.171], [4.548, 13.2, 0.334], [0.305, 4.666, 3.05], [8.394, 13.978, 10.252], [4.174, 9.239, 10.138], [7.307, 7.415, 2.889], [1.693, 0.945, 12.575], [5.689, 6.641, 14.635], [11.448, 4.534, 5.001], [0.592, 9.073, 10.305], [0.79, 3.062, 0.508], [2.408, 12.818, 4.909], [2.341, 4.71, 14.058], [14.941, 9.588, 7.462], [11.834, 1.72, 14.168], [8.589, 12.832, 14.854], [7.121, 12.883, 3.788], [10.918, 12.838, 13.359], [1.251, 8.503, 13.127], [12.9, 9.726, 15.081], [3.306, 6.137, 11.063], [3.373, 1.721, 0.676], [14.492, 13.772, 3.624], [1.581, 10.723, 1.533], [3.761, 2.687, 3.303], [8.286, 8.068, 9.98], [0.566, 14.819, 7.491], [5.245, 11.469, 2.387], [13.877, 6.281, 4.935], [1.169, 5.526, 7.587], [4.81, 3.137, 6.337], [7.19, 11.034, 7.831], [5.553, 0.417, 3.691], [6.045, 1.218, 12.468], [10.421, 4.421, 10.689], [6.719, 8.881, 13.397], [5.363, 0.434, 6.593], [6.321, 12.182, 11.737], [13.419, 10.084, 4.122], [10.634, 14.33, 4.702], [8.984, 2.756, 5.486], [1.365, 7.804, 1.655], [6.901, 4.749, 12.262], [6.163, 0.555, 0.682], [3.772, 14.264, 12.175], [13.069, 12.815, 7.606], [13.546, 3.178, 8.126], [3.978, 6.102, 4.909], [9.179, 14.161, 7.325], [13.637, 5.827, 14.846], [12.296, 1.3, 6.362], [1.876, 12.241, 11.404], [12.07, 1.728, 1.707], [3.653, 12.907, 8.581], [8.951, 1.167, 13.321], [8.866, 4.454, 8.349], [14.066, 0.291, 11.103], [6.927, 8.761, 5.387], [1.831, 13.776, 2.139], [2.234, 2.395, 9.776], [2.166, 10.135, 4.229], [11.026, 4.665, 2.279], [8.552, 10.25, 0.673], [13.091, 9.742, 11.008], [4.761, 7.744, 1.857], [10.955, 10.941, 7.682], [0.248, 12.059, 13.693], [6.769, 4.653, 5.018], [10.317, 11.612, 10.963], [9.115, 1.011, 3.291], [3.637, 8.95, 7.344], [14.448, 5.138, 11.232], [0.353, 14.658, 14.687], [7.144, 3.388, 1.095], [6.693, 1.138, 9.801], [9.975, 10.774, 3.016], [9.55, 8.089, 5.987], [5.215, 12.308, 6.148], [10.567, 7.494, 2.377], [12.738, 13.397, 1.528], [11.362, 0.574, 10.355]]}}, "structure_relaxed_by_dft": {"cubic_cell_side_angstrom": 15.332, "positions_angstrom": {"Si": [[3.457, 6.579, 7.552], [12.823, 9.446, 8.529], [15.233, 1.53, 9.166], [5.52, 11.654, 9.663], [1.443, 4.831, 10.184], [0.525, 6.059, 13.602], [14.258, 7.776, 1.265], [8.38, 3.67, 14.422], [8.99, 6.203, 11.785], [12.41, 11.021, 2.089], [11.674, 14.956, 8.018], [13.048, 7.905, 3.254], [9.526, 6.948, 8.304]], "Te": [[10.139, 7.209, 13.753], [14.867, 2.185, 3.753], [10.804, 4.523, 14.218], [3.956, 11.041, 13.116], [5.006, 5.302, 9.114], [1.653, 1.185, 5.347], [12.062, 6.998, 8.368], [4.735, 12.403, 0.707], [0.422, 4.773, 3.252], [8.685, 14.108, 10.556], [4.447, 9.481, 10.496], [7.103, 7.631, 3.024], [1.723, 1.03, 12.481], [5.73, 7.221, 14.889], [11.571, 4.727, 5.057], [0.49, 8.741, 10.327], [1.43, 3.187, 0.897], [2.506, 12.898, 4.937], [2.642, 4.833, 14.379], [15.077, 9.493, 7.476], [11.418, 1.28, 14.695], [9.117, 12.726, 14.944], [8.295, 13.052, 3.508], [11.441, 12.476, 13.442], [1.151, 8.442, 13.21], [13.14, 9.714, 0.02], [3.348, 6.188, 11.163], [4.086, 1.198, 0.142], [14.672, 13.992, 3.54], [1.586, 10.625, 1.539], [3.907, 2.352, 2.721], [8.287, 8.064, 10.196], [0.548, 15.06, 7.513], [5.879, 11.642, 3.331], [13.892, 6.384, 5.129], [1.135, 5.553, 7.794], [4.359, 3.358, 5.876], [7.298, 11.172, 7.952], [5.766, 0.308, 3.599], [5.861, 1.633, 12.058], [10.384, 4.324, 10.784], [6.654, 9.382, 13.428], [5.382, 0.741, 6.281], [6.523, 12.636, 11.797], [13.64, 10.209, 4.126], [10.472, 14.927, 4.707], [8.745, 2.904, 5.437], [1.389, 7.76, 1.767], [6.928, 4.95, 12.723], [6.195, 14.706, 0.212], [4.03, 14.761, 12.137], [13.23, 12.963, 7.604], [13.674, 3.245, 8.273], [3.836, 6.414, 5.111], [9.321, 14.403, 7.26], [13.937, 5.692, 15.208], [12.34, 1.446, 6.39], [1.784, 12.371, 11.732], [11.664, 1.804, 2.079], [3.793, 13.172, 8.694], [8.661, 1.234, 13.727], [8.862, 4.488, 8.406], [14.3, 0.226, 11.156], [6.89, 9.07, 5.488], [1.782, 13.833, 2.073], [2.25, 2.406, 9.831], [2.381, 10.213, 4.162], [11.164, 4.769, 2.351], [8.451, 10.19, 0.418], [13.273, 9.847, 11.016], [4.863, 8.672, 1.83], [11.086, 11.127, 7.71], [15.301, 12.395, 13.802], [6.711, 4.847, 5.295], [10.547, 11.399, 11.074], [8.527, 1.626, 2.864], [3.79, 9.072, 7.749], [14.716, 4.926, 11.619], [0.492, 14.905, 14.883], [7.362, 3.914, 1.397], [7.137, 0.996, 9.691], [9.969, 10.639, 3.014], [9.455, 8.108, 6.075], [5.154, 12.499, 6.172], [10.68, 7.694, 2.436], [12.761, 13.486, 1.621], [11.579, 0.474, 10.369]]}}, "run_times": ["melt and quench on a learned NEP in LAMMPS, and an anneal on PET-MAD-S 1.6, 6 runs (100 atoms): 871 to 1,377 s each on 4 vCPUs (AMD EPYC).", "r²SCAN+rVV10 relaxation in VASP, 6 runs (100 atoms): 1,173 to 4,879 s each on 16 vCPUs (AMD EPYC).", "r²SCAN response to a field in VASP, with no result, 3 runs: 126 to 134 s each on 16 vCPUs (AMD EPYC).", "r²SCAN+rVV10 elastic constants in VASP, 6 runs (100 atoms): 860 to 2,123 s each on 16 vCPUs (AMD EPYC, Intel Xeon).", "HSE06 levels in VASP, 4 runs (100 atoms): 212 to 363 s each on 16 vCPUs (AMD EPYC).", "r²SCAN optical spectrum in VASP, 4 runs (100 atoms): 506 to 1,250 s each on 16 vCPUs (AMD EPYC).", "r²SCAN response to a field in VASP (100 atoms): 4,413 s on 16 vCPUs (AMD EPYC).", "r²SCAN+rVV10 force constants in VASP (100 atoms): 816 s on 16 vCPUs (AMD EPYC)."]}